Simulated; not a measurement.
{"material": "amorphous Al₇₁Mg₂₉ oxide", "nominal_atomic_percent": {"Al": 30.15, "Mg": 12.31, "O": 57.54}, "how_its_cells_were_made": "The learned potential PET-MAD-S 1.6 cooled 6 melts of about 99 atoms (starting temperature 3100 to 3300 K) at 69 to 72 K/ps, with its pressure corrected to DFT's, to 45% of their starting temperature, and then to 300 K in a few ps. VASP, in r²SCAN+rVV10 without spin, then relaxed each glass's atoms and volume at 0 K. Springs kept the hot anions from pairing. So fast a quench leaves more disorder than a real glass has, and the composition may really crystallise or unmix.", "cell": "Number 1 of 6. One cell's values scatter about the glass's.", "atoms_in_the_cell": {"Al": 30, "Mg": 12, "O": 57}, "structure": {"method": "A learned potential's quench, last relaxed in r²SCAN+rVV10 by our DFT code.", "cubic_cell_side_angstrom": 10.358, "positions_angstrom": {"Al": [[10.26, 1.37, 7.06], [6.23, 1.69, 2.67], [2.64, 4.33, 1.29], [4.54, 9.72, 3.86], [1.38, 1.0, 9.96], [7.7, 9.18, 3.4], [6.95, 1.61, 10.12], [3.83, 2.37, 3.61], [3.88, 6.87, 4.82], [2.97, 7.71, 2.12], [7.2, 7.39, 8.25], [7.08, 9.71, 5.93], [1.33, 5.39, 3.38], [10.35, 7.78, 2.1], [5.73, 4.25, 0.8], [0.14, 5.27, 0.38], [5.06, 0.64, 7.83], [5.51, 4.95, 7.95], [2.73, 1.13, 5.94], [2.47, 5.41, 8.6], [9.38, 3.94, 4.89], [0.67, 2.68, 2.63], [6.14, 4.36, 4.88], [9.47, 8.91, 6.55], [4.15, 7.85, 7.89], [7.12, 9.33, 0.68], [9.89, 5.87, 7.61], [9.33, 6.85, 4.67], [8.1, 4.64, 9.42], [4.19, 9.97, 10.33]], "Mg": [[1.56, 7.22, 6.37], [9.09, 1.27, 4.2], [2.18, 4.27, 5.8], [9.27, 9.38, 9.28], [8.01, 4.3, 2.41], [7.3, 2.44, 7.25], [1.21, 9.81, 4.2], [6.26, 6.86, 3.11], [3.84, 2.66, 9.16], [1.61, 8.15, 9.92], [9.94, 2.86, 9.66], [9.8, 0.37, 1.51]], "O": [[10.25, 7.69, 7.79], [8.26, 0.37, 0.15], [3.36, 8.58, 0.65], [2.59, 2.96, 2.54], [8.62, 9.92, 5.09], [4.13, 8.0, 3.43], [0.78, 1.89, 8.51], [8.8, 4.73, 0.7], [2.79, 7.14, 8.73], [0.8, 3.98, 4.43], [6.31, 5.3, 2.0], [7.78, 4.57, 4.37], [4.1, 3.78, 0.5], [1.36, 5.41, 7.25], [7.59, 8.31, 9.67], [2.34, 6.03, 4.77], [1.84, 4.79, 10.09], [9.56, 5.57, 5.86], [3.11, 0.98, 10.12], [3.54, 1.31, 7.44], [0.42, 0.94, 3.19], [6.05, 9.37, 4.61], [6.62, 2.67, 1.22], [5.8, 0.14, 0.4], [3.15, 10.24, 4.76], [4.62, 9.42, 8.58], [7.58, 0.67, 3.01], [8.09, 5.91, 8.14], [7.86, 7.51, 4.1], [6.3, 4.69, 9.53], [0.62, 9.8, 10.17], [3.82, 4.44, 8.04], [3.15, 2.66, 5.18], [0.15, 8.17, 5.27], [6.54, 8.57, 2.11], [5.25, 5.85, 4.68], [9.28, 2.99, 3.22], [1.5, 8.49, 2.68], [6.43, 0.7, 6.76], [2.75, 5.94, 2.18], [1.03, 0.71, 5.93], [9.13, 9.0, 2.18], [10.21, 6.4, 3.22], [6.21, 4.0, 6.64], [0.81, 4.42, 1.88], [8.09, 2.78, 9.09], [9.96, 4.71, 9.0], [5.55, 6.77, 7.95], [9.38, 10.33, 7.6], [4.65, 0.87, 2.89], [7.71, 8.38, 6.89], [9.15, 2.5, 6.1], [5.68, 1.9, 8.9], [5.54, 3.0, 3.79], [3.53, 7.81, 6.26], [0.33, 7.02, 0.54], [0.47, 2.0, 0.8]]}}, "density": {"method": "The volume that VASP's r²SCAN+rVV10 gave after the learned potential's quench.", "known_error": "It was 4% from the measured density (root mean square) in 45 oxide glasses and dense films.", "g_per_cm3": 3.01}, "thermal_conductivity": {"method": "Calculated by the harmonic theory of Allen and Feldman, in r²SCAN+rVV10 without spin, by our plane-wave PAW DFT code. That relaxed the cell's atoms again at its volume, to 0.003 eV/Å, and found its force constants by perturbation theory, at 500 eV and Γ. They were interpolated to 4×4×4 wavevectors, with the long-ranged forces of the Born charges. A mode's diffusivity sums its couplings to the others by the heat flux, and we gave that sum's delta function a Gaussian's standard deviation of 1.5 meV, which is four spacings of the lower half of the modes. The modes have Bose–Einstein statistics, and the structure is frozen at every temperature. Anharmonicity, the long free paths of sound waves, any electrons' heat and a film's interfaces are left out.", "known_error": "It usually reads low, and it failed its check on films. For about 55 bulk oxide glasses at room temperature, it gave a median 0.8 of the measured value, and 0.65 to 1.1 for eight in ten. About a quarter of those were measured as diffusivities, which we multiplied by our own heat capacities. For 19 oxide and nitride films the median was 0.8 too, but that range was 0.5 to 1.6, and it predicted the changes between one laboratory's films no better than assuming none. In–Zn and In–Ga–Zn oxides read 0.45 to 0.75, and no oxide of Hf or Zr could be checked. Other temperatures are nearly unchecked, and the cold values can be much lower still, as Si₃N₄'s was at 100 K.", "at_300_k_w_per_m_k": 1.49, "along_x_y_and_z_at_300_k_w_per_m_k": [1.59, 1.42, 1.47], "by_temperature_w_per_m_k": {"100 K": 0.58, "150 K": 0.919, "200 K": 1.17, "250 K": 1.36, "300 K": 1.49, "400 K": 1.66, "500 K": 1.76, "600 K": 1.82}}, "dielectric_response": {"method": "Perturbation theory in r²SCAN+rVV10 by our DFT code, on a shifted 2×2×2 mesh, with the ions' part from the harmonic modes at Γ. One soft mode can dominate that part in a cell.", "known_error": "These weren't themselves checked against measurements. In 356 oxide cells both constants were a median 2% above those of a method in VASP, whose static constant erred by about 25% against measured oxides. That one was 1.6 to 1.8 times too high for five of nine films with much La or Zr, and only 0.4 to 0.6 of the four highest measured constants, those of Nb₂O₅, SrTa₂O₆, LaLuO₃ and a bismuth borate.", "electronic_dielectric_constant": 2.75, "static_dielectric_constant": 8.24, "mean_born_charges_e": {"Al": 2.65, "Mg": 2.0, "O": -1.82}}, "run_times": ["r²SCAN+rVV10 relaxation, perturbation theory with a field and Allen–Feldman sums in our DFT code (99 atoms): 468 s on 16 vCPUs (Intel Xeon)."]}